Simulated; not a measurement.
{"formula": "CaZrIr4Si4", "space_group": "P4/mmm", "property": "electric field gradients and quadrupole couplings", "method": {"name": "r²SCAN", "program": "dft", "known_error": "These runs use's own PAW data, which differ from the ground state's."}, "notes": ["The gradients are for atoms at rest. Vzz is the tensor's principal value of largest size. A coupling is the size of eQVzz/h, for the isotope's tabulated quadrupole moment Q (Stone, IAEA, INDC(NDS)-0833, 2021). A site's number counts its element's sites in the structure's order.", "Spin–orbit coupling is left out, which can move the gradients at and beside Ir. In our tests it moved some heavy elements' by next to nothing, and Bi's in Bi₂Se₃ by over half."], "caution": "Some of these results are doubtful; see the notes after them.", "structure": {"cell": {"a": 4.024, "c": 9.894}, "sites": [["Ca", "1a", 0, 0, 0], ["Zr", "1d", 0.5, 0.5, 0.5], ["Ir", "4i", 0, 0.5, 0.2558], ["Si", "2g", 0, 0, 0.3826], ["Si", "2h", 0.5, 0.5, 0.125]], "relaxed_in": "r²SCAN", "starting_structure": "a calculated one, made by putting other elements into a structure from the Materials Project or the Crystallography Open Database and relaxing it with the learned potential PET-OMat"}, "values": {"sites": {"Ca": {"Vzz_1e21_V_per_m2": -1.98, "asymmetry": 0.0, "isotope": "43Ca", "quadrupole_coupling_size_MHz": 1.95, "highest_NQR_line_MHz": 0.418}, "Zr": {"Vzz_1e21_V_per_m2": -2.35, "asymmetry": 0.0, "isotope": "91Zr", "quadrupole_coupling_size_MHz": 10.0, "highest_NQR_line_MHz": 3.0}, "Ir": {"Vzz_1e21_V_per_m2": -2.06, "asymmetry": 1.0, "isotope": "191Ir", "quadrupole_coupling_size_MHz": 40.7, "highest_NQR_line_MHz": 23.5}, "Si1": {"Vzz_1e21_V_per_m2": -0.26, "asymmetry": 0.0}, "Si2": {"Vzz_1e21_V_per_m2": 0.45, "asymmetry": 0.0}}}, "ground_state": {"method": "r²SCAN", "program": "dft", "energy_above_hull_meV_per_atom": 7, "magnetic_order": "none"}, "notes_on_the_results": {"notes": ["By Löwdin's projections in the DFT code, Ir's d orbitals hold 8.12 electrons, and dxy + dx²−y² − (dxz + dyz)/2 − dz² is +0.09, with z along the axis of Vzz. These counts move charge from anions to cations, so they compare only between sites with like neighbours, and to about 0.03 electron. A positive imbalance makes Vzz more positive, but uneven p orbitals, which aren't counted, often outweigh it.", "The gradient at Ir is less sure than the known error says.", "At Ca, Zr, Si1 and Si2, a coarser mesh of k-points may change the gradient by up to a quarter, or by 0.04 × 10²¹ V/m² where it is small.", "Where the asymmetry is near 1, Vzz's sign and axis say little."]}, "run_times": {"this_property": ["r²SCAN single point with electric field gradients (10 atoms, 2,400 k-points): 2.2 min on 4 vCPUs (Intel Xeon).", "r²SCAN single point with electric field gradients on a coarser k-mesh as a check (10 atoms, 1,152 k-points): 22 s on 4 vCPUs (Intel Xeon).", "r²SCAN single point (10 atoms, 576 k-points): 21 s on 4 vCPUs (AMD EPYC).", "Together these used 12 vCPU-minutes."]}}